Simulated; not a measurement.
{"formula": "HfAgAu2", "space_group": "Pmmn", "property": "optical response and colour of a metal", "method": {"name": "r²SCAN", "program": "dft", "known_error": "In our tests on 21 metals, its reflectance near 633 nm missed the measured one by 4 percentage points in the median, but by 19 to 28 in copper, TiN and AuAl₂, and in an earlier test by 38 in VN."}, "notes": ["The spectrum is that of independent particles, without local fields or spin–orbit coupling. The free electrons' damping isn't calculated, but taken as 0.1 eV. The transitions between bands are smeared by 0.1 eV, and their lifetimes, which would smooth peaks and dips, are left out.", "A reflectance is a flat surface's at normal incidence, and the colour is that of its mirror reflection in daylight. They and ε are means over polarisations. The film is free-standing and has that mean ε, and the sunlight is AM1.5G. The sphere is far smaller than the wavelength, and a value for a range is a mean over photon energy.", "r²SCAN puts the filled d bands of Ag and Au too high, so any transitions from them begin too low, in a true metal by some tenths of an eV.", "The lowest plasmon is taken as the first energy at which ε₁ rises through zero with an ε₂ under 2, or under 5 if that zero is sharp. The strongest peak of energy loss can lie far higher. Over 8 eV ε₁ often grazes zero, so the plasmon can be many eV wide, and another zero could have counted. Its energy hasn't been tested against measurement."], "values": {"unscreened_plasma_energy_of_free_electrons_eV": 4.91, "least_unscreened_plasma_energy_over_polarisations_eV": 4.35, "polarisation_of_plasmon_and_onset": "along b", "lowest_plasmon_eV": 11.44, "interband_onset_eV": null, "reflectance_percent": {"450 nm": 49, "550 nm": 50, "633 nm": 58, "650 nm": 58}, "permittivity_at_633_nm": {"ε1": -2.7, "ε2": 16}, "interband_ε2": {"0.5 eV": 72, "0.75 eV": 36, "1 eV": 29, "1.25 eV": 25, "1.5 eV": 17, "2 eV": 15, "3 eV": 8.9, "5 eV": 11}, "plasmonic_quality_−ε1/ε2_at_633_nm": 0.17, "colour_CIELAB": {"L*": 77, "a*": 4, "b*": 3, "C*": 5}, "sunlight_absorbed_by_an_opaque_piece_percent": 40, "daylight_through_a_10_nm_film_percent": 30, "width_of_hyperbolic_range_eV": 0.0, "absorption_of_a_small_sphere_in_water_um2_per_um3": {"400 to 700 nm": 21, "700 to 1350 nm": 5.5}, "mean_interband_ε2_from_800_to_2500_nm": 32}, "structure": {"origin_choice": 2, "cell": {"a": 4.787, "b": 6.213, "c": 4.831}, "sites": [["Hf", "2a", 0.25, 0.25, 0.1799], ["Ag", "2b", 0.25, 0.75, 0.1831], ["Au", "4e", 0.25, 0.5039, 0.6842]], "relaxed_in": "r²SCAN", "starting_structure": "a calculated one from the Alexandria database"}, "ground_state": {"method": "r²SCAN", "program": "dft", "energy_above_hull_meV_per_atom": 52, "magnetic_order": "none"}, "notes_on_the_results": {"notes": ["The free electrons' plasma energy is 4.91 eV (4.3 along a, 5.8 along b and 4.4 along c). The plasmon is given for light polarised along b, where the crystal conducts best. That polarisation's ε₁ first rises through zero at 3.33 eV, but with an ε₂ of 7.3 that is too damped to count as a plasmon. The lowest zero that is sharp, or has little loss, is the plasmon at 11.44 eV.", "Up to 8 eV, the mean ε₂ of the transitions between bands has a local peak of 11 at 4.8 eV. For light polarised along b, the ε₂ of the transitions between bands is already over 1 at 0.3 eV, the lowest energy that is looked at, so no onset is given. A clear window, in which it stays under 1 just above the plasmon, is looked for only where the plasmon lies under 5 eV.", "At 633 nm, by axis, ε is −1.8 + 15i along a, −8.8 + 9.1i along b and 2.5 + 24i along c. Depending on the polarisation, it reflects 51% along a, 66% along b and 55% along c, a contrast of 15 points.", "Between 0.5 and 5 eV, a small sphere of it in water absorbs with its most prominent peak at 3.16 eV, where its cross-section for each volume is 36 μm² per μm³ and ε is −0.47 + 7.5i for the polarisation that absorbs most. By 5 eV that cross-section has risen further, to 48. The sphere's plasmon needs ε₁ near −3.5 and a small ε₂.", "From 1.17 eV to 2.30 eV, ε₁ is negative for one polarisation and positive for another, and that is the widest of several such stretches. But to count as hyperbolic it has to be larger in size than ε₂ in both, and no such range is 0.05 eV wide. Within that stretch it comes nearest at 1.64 eV, where ε is −2.6 + 14i along a, −18 + 13i along b and 6.7 + 22i along c."]}, "run_times": {"this_property": ["r²SCAN single point with independent-particle optics (8 atoms, 420 k-points, 210-point k-mesh for the optics, 139 bands, k·p interpolation between the k-points): 77 s on 4 vCPUs (AMD EPYC)."]}}